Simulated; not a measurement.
{"material": "amorphous SiO₂/largely crystalline HfO₂ with an oxide layer of 75% Nb and 25% Th", "family": "dipole layers between amorphous silica and largely crystalline hafnia", "design": {"dopant": "Nb", "codopant": "Th", "share": 25}, "added_cations_1e14_per_cm2": {"Nb": 5.44, "Th": 1.81}, "method": "Learned potentials made this structure. NEP89 quenched the two films, and PET-MAD relaxed them, and then, with every mass set to 25 u, melted the middle of the stack at 5000 K, held it at 3200 K for 4.5 ps, cooled it to 1400 K in 9 ps and then to 100 K, and relaxed it. r²SCAN at 500 eV (PAW, Γ point, dipole correction) then relaxed it for up to 12 steps, towards 0.12 eV/Å. Atoms tagged 0 stayed where the potentials put them, and those tagged 2 moved as one body. The undoped stacks' and crystalline oxides' values were calculated beforehand in the DFT code, with the same PAW files. A threshold shift is the vacuum step of a blank, which is the same stack with a layer of HfO₂, less this stack's.", "check_against_measurements": "This method missed its check: for six elements, differences between mean shifts were 0.32 V off, where 0.25 was allowed and predicting no change gives 0.44. That supports a large change's direction, and not its size. The other quantities are unchecked. No measured shift was compared for Nb. No measured shift was compared for Th.", "limits": "There is no silicon channel, gate metal or fixed charge, and the layer was put at the interface by hand. The potentials have no explicit long-range electrostatics. PET-MAD's energies favour large dipoles more than r²SCAN's do, so it probably exaggerates differences between layers. The slab's free faces can set its gap. The melt's height is fixed by an assumed volume for each oxide, which the added thickness mostly repeats.", "note": "This is one small glass. Its step scatters from glass to glass by 0.6 to 1.2 V, depending on the layer, so only the mean of many is a prediction. A state's shares are as the DFT code divides it among the atoms, and another division would give other shares.", "zero_of_the_shifts": "The blank only adds HfO₂ to HfO₂, which should shift nothing, yet its vacuum step lies 0.26 ± 0.05 V from that of the stack with no layer, for an unknown cause. So the zero of these shifts is unsure by about that much, and those from the blank were mostly more negative than the measured ones. This layer's mean shift is negative from the blank and positive from the stack with no layer, so the calculation doesn't show which way it moves a threshold.", "threshold_shift_of_all_cells_V": {"mean": -0.131, "standard_error": 0.058, "cells": 126, "mean_from_the_stack_with_no_layer": 0.15}, "r2SCAN": {"vacuum_step_hafnia_less_silica_eV": -0.949, "slab_gap_eV": 3.43, "highest_filled_state_shares": {"O": 0.95, "Si": 0.0, "Hf": 0.05, "Nb": 0.0, "Th": 0.0}, "lowest_empty_state_shares": {"O": 0.31, "Si": 0.0, "Hf": 0.05, "Nb": 0.63, "Th": 0.0}, "threshold_shift_V": -0.596, "largest_force_left_eV_per_angstrom": 0.054, "dopants": {"Nb": {"effective_coordination_number": 4.89, "oxygen_bond_angstrom": 1.927, "share_of_its_oxygens_on_Si": 0.29, "share_of_its_oxygens_on_Hf": 0.5}, "Th": {"effective_coordination_number": 5.42, "oxygen_bond_angstrom": 2.316, "share_of_its_oxygens_on_Si": 0.23, "share_of_its_oxygens_on_Hf": 0.69}}, "Si_O_Si_bridges": 42, "oxygens_on_one_Si": 12, "O_O_bonds": 0}, "structure_from_the_learned_potentials": {"cell_angstrom": [10.5, 10.5, 30.0], "elements": "O Si Si Si O O O Si O O O O O O O Si O O Si Si O O Si O O Si O O Si O Si O Si O Si O O O Si O O O O O Si Si O O O Si O O O O Si O O Si O O O O O Si O Si O Si Si Si O O O O O Hf O Hf O O Hf Hf Hf Hf Hf O O O Hf O O O O Hf O Hf O O O O O O O O O O O O O Hf O Hf Hf O Hf Hf O O O O Hf Hf O O O Hf O O Hf O Hf Hf Hf O O O Hf O O O O Hf O O O O O O O O O O O O Nb O O Nb O O Th Nb Nb Th Nb O O O Nb O O", "tags": "111010100110101011000100100011101000011111101111011010101000010100111010111121111111212121222221221212221222122122211111211122211122221122122121111111111111111111111111111", "positions_angstrom": [[2.96, 8.823, 10.222], [6.799, 9.128, 10.665], [3.783, 9.525, 15.097], [6.634, 8.382, 7.576], [1.821, 6.498, 10.052], [3.826, 2.789, 8.891], [6.869, 0.115, 11.262], [9.465, 2.589, 8.344], [0.504, 2.255, 7.88], [8.125, 8.323, 11.143], [1.358, 2.37, 13.44], [0.215, 10.23, 7.837], [5.539, 8.456, 11.441], [9.564, 5.928, 6.156], [2.365, 8.763, 15.416], [0.152, 10.073, 6.202], [9.706, 6.233, 10.685], [7.026, 5.959, 11.077], [8.408, 1.641, 5.907], [4.251, 2.934, 7.351], [5.741, 6.997, 7.578], [6.359, 2.541, 18.989], [5.97, 5.375, 7.499], [7.142, 5.053, 6.435], [4.525, 6.474, 9.958], [5.689, 0.572, 6.169], [8.088, 7.968, 7.033], [10.138, 7.206, 8.467], [8.86, 5.026, 13.619], [3.031, 2.785, 15.952], [5.741, 5.388, 10.286], [8.391, 1.663, 7.542], [4.008, 2.941, 10.505], [6.766, 9.087, 9.018], [2.854, 0.858, 6.215], [1.548, 0.157, 5.542], [4.211, 0.313, 5.499], [1.356, 0.576, 10.036], [0.304, 7.114, 9.91], [8.827, 6.534, 13.001], [1.848, 0.517, 17.079], [9.486, 1.348, 12.25], [2.567, 3.201, 11.227], [4.683, 4.481, 7.052], [2.416, 3.504, 12.84], [4.846, 7.787, 12.742], [3.395, 7.23, 12.199], [9.361, 2.544, 9.97], [3.076, 2.492, 6.29], [6.158, 1.431, 11.899], [1.612, 10.032, 12.316], [6.43, 4.784, 8.934], [0.393, 8.621, 10.519], [9.149, 4.119, 7.947], [8.388, 6.762, 11.462], [2.651, 0.53, 7.825], [4.491, 9.29, 16.582], [9.586, 7.378, 6.933], [9.504, 0.503, 5.508], [8.792, 3.213, 5.508], [6.974, 1.133, 5.318], [1.918, 4.945, 13.288], [6.045, 9.573, 6.663], [3.201, 7.215, 10.564], [5.433, 1.809, 7.206], [8.686, 4.574, 6.453], [9.203, 3.956, 12.408], [8.818, 2.663, 11.499], [1.636, 9.626, 10.736], [1.196, 0.878, 8.459], [7.215, 2.598, 11.5], [10.424, 8.464, 6.036], [8.367, 2.575, 21.047], [0.244, 3.541, 18.564], [7.906, 3.127, 16.558], [10.154, 3.519, 20.545], [10.154, 1.185, 22.867], [2.972, 3.834, 20.525], [4.858, 7.614, 21.043], [8.541, 4.902, 20.21], [4.711, 1.193, 19.411], [9.73, 3.985, 16.555], [10.141, 8.788, 20.421], [6.869, 9.314, 20.516], [6.654, 4.964, 24.255], [3.104, 2.575, 18.844], [4.906, 8.916, 24.62], [1.397, 2.5, 21.053], [4.906, 7.548, 23.149], [4.851, 4.996, 20.857], [3.15, 3.713, 22.669], [6.654, 6.431, 22.861], [10.158, 3.713, 22.672], [10.154, 4.962, 24.258], [3.152, 1.184, 22.864], [6.557, 8.893, 17.192], [4.901, 3.666, 24.62], [1.407, 8.912, 24.621], [5.701, 6.563, 13.331], [10.153, 6.432, 22.865], [8.485, 8.439, 17.791], [1.406, 3.665, 24.632], [1.403, 0.855, 24.682], [8.404, 0.859, 24.681], [5.035, 10.302, 20.896], [8.4, 6.11, 24.679], [6.661, 3.711, 22.672], [4.905, 0.857, 24.674], [4.75, 2.484, 20.984], [4.905, 2.298, 23.148], [6.662, 8.961, 22.666], [8.242, 6.61, 18.985], [1.404, 7.547, 23.146], [1.403, 6.109, 24.679], [8.405, 7.549, 23.147], [0.984, 5.718, 18.55], [8.843, 1.238, 18.223], [1.216, 4.982, 20.497], [0.127, 2.189, 16.326], [0.613, 9.436, 18.71], [10.154, 10.209, 24.252], [2.478, 9.04, 17.598], [7.551, 10.47, 16.33], [10.377, 10.433, 14.672], [3.156, 6.433, 22.865], [6.656, 10.212, 24.251], [10.156, 8.961, 22.665], [8.613, 10.148, 20.463], [6.785, 3.846, 20.502], [8.246, 7.685, 20.896], [1.403, 2.3, 23.156], [8.406, 2.302, 23.154], [3.153, 10.208, 24.251], [8.409, 3.667, 24.63], [1.533, 7.241, 17.293], [6.358, 7.836, 19.012], [3.153, 4.961, 24.256], [6.658, 1.183, 22.861], [6.269, 10.425, 18.67], [4.906, 6.109, 24.682], [8.408, 8.915, 24.622], [3.378, 9.012, 20.616], [3.153, 8.96, 22.664], [1.527, 8.237, 21.044], [3.85, 3.14, 13.465], [5.416, 3.92, 15.504], [5.38, 1.546, 16.632], [6.442, 7.01, 16.26], [6.413, 5.372, 18.947], [10.01, 4.957, 14.772], [9.41, 5.631, 17.627], [3.605, 7.878, 18.904], [5.959, 1.484, 13.517], [3.632, 0.569, 14.712], [5.812, 5.706, 15.06], [1.331, 4.674, 16.696], [3.204, 5.359, 18.977], [4.815, 6.324, 19.503], [3.17, 10.365, 19.155], [10.211, 7.007, 19.502], [1.818, 6.243, 15.098], [4.737, 2.196, 14.891], [7.18, 1.666, 17.423], [9.866, 10.301, 16.996], [1.866, 2.393, 17.225], [4.753, 1.622, 11.096], [4.951, 4.18, 10.975], [4.654, 8.854, 13.918], [0.479, 0.762, 13.215], [7.459, 4.844, 14.363], [3.928, 6.118, 15.324]]}, "structure_after_r2SCAN": {"cell_angstrom": [10.5, 10.5, 30.0], "elements": "O Si Si Si O O O Si O O O O O O O Si O O Si Si O O Si O O Si O O Si O Si O Si O Si O O O Si O O O O O Si Si O O O Si O O O O Si O O Si O O O O O Si O Si O Si Si Si O O O O O Hf O Hf O O Hf Hf Hf Hf Hf O O O Hf O O O O Hf O Hf O O O O O O O O O O O O O Hf O Hf Hf O Hf Hf O O O O Hf Hf O O O Hf O O Hf O Hf Hf Hf O O O Hf O O O O Hf O O O O O O O O O O O O Nb O O Nb O O Th Nb Nb Th Nb O O O Nb O O", "tags": "111010100110101011000100100011101000011111101111011010101000010100111010111121111111212121222221221212221222122122211111211122211122221122122121111111111111111111111111111", "positions_angstrom": [[2.974, 8.752, 10.155], [6.796, 9.019, 10.669], [3.762, 9.258, 15.09], [6.634, 8.382, 7.576], [1.815, 6.431, 9.984], [3.826, 2.789, 8.891], [6.867, -0.014, 11.289], [9.465, 2.589, 8.344], [0.504, 2.255, 7.88], [8.122, 8.202, 11.129], [1.323, 2.188, 13.454], [0.215, 10.23, 7.837], [5.55, 8.31, 11.439], [9.564, 5.928, 6.156], [2.355, 8.46, 15.391], [0.152, 10.073, 6.202], [9.728, 6.162, 10.686], [7.042, 5.837, 11.082], [8.408, 1.641, 5.907], [4.251, 2.934, 7.351], [5.741, 6.997, 7.578], [6.358, 2.133, 18.942], [5.97, 5.375, 7.499], [7.142, 5.053, 6.435], [4.516, 6.382, 9.944], [5.689, 0.572, 6.169], [8.088, 7.968, 7.033], [10.138, 7.206, 8.467], [8.806, 4.833, 13.568], [3.026, 2.46, 15.977], [5.732, 5.309, 10.304], [8.391, 1.663, 7.542], [4.018, 2.851, 10.505], [6.766, 9.087, 9.018], [2.854, 0.858, 6.215], [1.548, 0.157, 5.542], [4.211, 0.313, 5.499], [1.368, 0.521, 10.022], [0.304, 7.061, 9.902], [8.8, 6.372, 13.006], [1.806, 0.158, 17.063], [9.498, 1.185, 12.204], [2.566, 3.033, 11.218], [4.683, 4.481, 7.052], [2.386, 3.305, 12.83], [4.825, 7.595, 12.71], [3.346, 7.146, 12.144], [9.359, 2.469, 9.952], [3.076, 2.492, 6.29], [6.153, 1.306, 11.892], [1.673, 9.938, 12.285], [6.43, 4.784, 8.934], [0.412, 8.557, 10.53], [9.149, 4.119, 7.947], [8.392, 6.646, 11.462], [2.651, 0.53, 7.825], [4.477, 8.99, 16.561], [9.586, 7.378, 6.933], [9.504, 0.503, 5.508], [8.792, 3.213, 5.508], [6.974, 1.133, 5.318], [1.862, 4.759, 13.207], [6.045, 9.573, 6.663], [3.188, 7.142, 10.514], [5.433, 1.809, 7.206], [8.686, 4.574, 6.453], [9.241, 3.817, 12.351], [8.827, 2.514, 11.484], [1.665, 9.563, 10.698], [1.196, 0.878, 8.459], [7.225, 2.465, 11.514], [10.424, 8.464, 6.036], [8.363, 2.132, 20.98], [0.274, 3.118, 18.476], [7.906, 2.724, 16.443], [10.147, 3.061, 20.473], [10.15, 0.717, 22.801], [2.969, 3.394, 20.466], [4.844, 7.153, 20.978], [8.549, 4.46, 20.14], [4.709, 0.76, 19.366], [9.718, 3.614, 16.45], [10.152, 8.35, 20.35], [6.873, 8.88, 20.471], [6.65, 4.496, 24.19], [3.106, 2.153, 18.8], [4.901, 8.448, 24.554], [1.388, 2.049, 20.984], [4.901, 7.08, 23.084], [4.845, 4.551, 20.792], [3.146, 3.246, 22.604], [6.65, 5.964, 22.795], [10.153, 3.246, 22.607], [10.149, 4.495, 24.192], [3.148, 0.717, 22.798], [6.539, 8.518, 17.15], [4.897, 3.199, 24.554], [1.402, 8.445, 24.556], [5.606, 6.3, 13.235], [10.149, 5.965, 22.799], [8.472, 8.018, 17.68], [1.402, 3.198, 24.566], [1.399, 0.388, 24.616], [8.4, 0.391, 24.615], [5.033, 9.85, 20.834], [8.396, 5.643, 24.613], [6.657, 3.244, 22.606], [4.901, 0.389, 24.608], [4.74, 2.034, 20.93], [4.9, 1.83, 23.083], [6.657, 8.493, 22.601], [8.229, 6.189, 18.92], [1.399, 7.08, 23.081], [1.399, 5.642, 24.614], [8.4, 7.082, 23.082], [0.982, 5.307, 18.498], [8.848, 0.874, 18.163], [1.203, 4.534, 20.426], [0.119, 1.822, 16.22], [0.578, 9.036, 18.632], [10.15, 9.742, 24.187], [2.464, 8.66, 17.574], [7.552, 10.101, 16.281], [10.339, 10.11, 14.576], [3.152, 5.966, 22.799], [6.652, 9.745, 24.186], [10.152, 8.494, 22.6], [8.612, 9.699, 20.396], [6.794, 3.421, 20.448], [8.238, 7.243, 20.824], [1.399, 1.833, 23.09], [8.402, 1.834, 23.088], [3.149, 9.741, 24.186], [8.405, 3.2, 24.565], [1.52, 6.866, 17.258], [6.349, 7.431, 18.946], [3.149, 4.494, 24.19], [6.653, 0.716, 22.796], [6.281, 10.033, 18.613], [4.902, 5.642, 24.616], [8.403, 8.448, 24.557], [3.38, 8.575, 20.559], [3.149, 8.493, 22.599], [1.528, 7.787, 20.965], [3.804, 2.949, 13.49], [5.409, 3.637, 15.53], [5.384, 1.206, 16.563], [6.382, 6.67, 16.181], [6.416, 4.957, 18.898], [9.926, 4.721, 14.746], [9.374, 5.192, 17.586], [3.616, 7.47, 18.829], [5.922, 1.296, 13.498], [3.58, 0.296, 14.691], [5.729, 5.406, 14.968], [1.288, 4.327, 16.61], [3.193, 4.939, 18.92], [4.808, 5.89, 19.437], [3.144, 9.954, 19.13], [10.202, 6.585, 19.425], [1.749, 5.972, 15.058], [4.69, 1.935, 14.89], [7.178, 1.298, 17.361], [9.832, 9.916, 16.917], [1.821, 2.029, 17.204], [4.776, 1.523, 11.048], [4.954, 4.091, 10.987], [4.673, 8.616, 13.926], [0.464, 0.569, 13.201], [7.374, 4.565, 14.204], [3.866, 5.8, 15.229]]}, "run_times": ["melt and quench of 2 cells with the learned potential PET-MAD, 64 runs (171 atoms): 2,318 to 5,538 s each on 4 vCPUs (AMD EPYC, Intel Xeon).", "r²SCAN relaxation, 128 runs (171 atoms): 137 to 704 s each on 16 vCPUs (AMD EPYC, Intel Xeon).", "HSE06 single point, 4 runs (171 atoms): 494 to 1,164 s each on 16 vCPUs (AMD EPYC, Intel Xeon)."]}